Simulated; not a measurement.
{"material": "amorphous Dy₀.₆Ga₀.₄O₁.₅ on Si", "family": "amorphous insulators on silicon, germanium and other cubic channels", "design": {"channel": "Si", "host": "Dy", "guest": "Ga", "share": 0.4, "nitrogen": 0}, "what": "one cell of amorphous Dy₀.₆Ga₀.₄O₁.₅", "formula": "Dy25Ga17O63", "method": "Quenched from the melt with the learned potential PET-MAD, which also gave the vibrations, and relaxed with its cell in r²SCAN (our DFT code). The gap with vibrations is from one snapshot, so its difference from the gap at rest is noisy. A gap is at Γ. It passes over one filled level for every 20 anions, and up to as many empty ones that are spread over fewer than ten atoms. The optical permittivity is from r²SCAN in VASP.", "check_against_measurements": {"summary": "This method failed its check, against internal photoemission from one group on 12 channels and photoemission from seven groups on silicon. Between channels, a change in the insulator's conduction edge over the channel's valence edge was 0.68 eV off (root mean square), where 0.5 was allowed and predicting no change gives 0.70. A change of insulator was 0.69 eV off for electrons, against 0.64, and 0.87 for holes, against 0.92. Without silica, both were about twice as far off as predicting no change. Against internal photoemission, the conduction edges of insulators other than silica lay 0.5 eV too low on silicon, on average, and 0.5 eV too high on germanium. Barriers for holes were 0.7 eV too high on average, and Al₂O₃'s and HfO₂'s on silicon 0.9 to 2.3 eV too high. Nine of the alloy channels weren't compared, SiGe among them. The channel's gap, which the barrier for electrons subtracts, is unchecked, as are the density, the permittivity and the bonds.", "properties": {}}, "known_limit": "Where our DFT code holds a lanthanide's 4f shell in the core, it uses pslibrary's PAW files with an added f projector. That projector was set by agreement with VASP, so a repeat in VASP isn't wholly independent.", "caveats": ["The learned potential treated Dy as Y. DFT has Dy with its 4f shell in the core, so the edges leave out any 4f levels.", "By our own rule, a cell is partly crystallised if its cations' strongest Bragg peak is over half a perfect crystal's. Glassy ones have 0.15 to 0.4 of it, and some lie between.", "The hybrid's gaps of these glasses can miss those of real films by about 2 eV either way. Silica's is 9.9 eV against a measured 8.9 (Afanas'ev and Stesmans, 2000)."], "quench_ps": 14.7, "partly_crystallised": false, "density_g_cm3": 7.131, "optical_permittivity_zz": 3.698, "gap_ev": {"r2scan": 3.571, "hse06": 4.614, "dielectric_dependent_pbe0": 5.541, "dielectric_dependent_pbe0_with_vibrations": 5.415}, "cations": {"Dy": {"anions_around": 6.32, "median_bond_angstrom": 2.289}, "Ga": {"anions_around": 4.471, "median_bond_angstrom": 1.886}}, "largest_force_left_ev_angstrom": 0.056, "structure_from_learned_potential": {"lattice_angstrom": [[11.413, 0.0, 0.0], [0.0, 11.413, 0.0], [0.0, 0.0, 11.413]], "sites_fractional": [["Dy", 0.9169, 0.0341, 0.837], ["O", 0.6757, 0.756, 0.9555], ["O", 0.485, 0.8319, 0.7877], ["Dy", 0.2578, 0.4938, 0.3356], ["Ga", 0.4088, 0.8838, 0.9394], ["O", 0.3423, 0.8233, 0.2771], ["O", 0.439, 0.8478, 0.5043], ["Ga", 0.9678, 0.7133, 0.8295], ["O", 0.2023, 0.1785, 0.7561], ["O", 0.4797, 0.0497, 0.6433], ["O", 0.1133, 0.3503, 0.908], ["O", 0.2672, 0.0415, 0.4655], ["O", 0.1432, 0.4085, 0.4566], ["O", 0.2852, 0.2206, 0.0594], ["Ga", 0.3694, 0.9477, 0.1782], ["Dy", 0.4637, 0.3803, 0.5864], ["Ga", 0.1706, 0.803, 0.7635], ["O", 0.6118, 0.797, 0.2701], ["Dy", 0.4649, 0.078, 0.4543], ["Dy", 0.6812, 0.8202, 0.785], ["O", 0.1104, 0.9571, 0.8093], ["Dy", 0.7923, 0.51, 0.5101], ["Dy", 0.1258, 0.5759, 0.5959], ["Ga", 0.0251, 0.3262, 0.5301], ["O", 0.8508, 0.2202, 0.7948], ["O", 0.8693, 0.265, 0.2183], ["O", 0.877, 0.8429, 0.8698], ["Dy", 0.7434, 0.2439, 0.3715], ["O", 0.0566, 0.3961, 0.6793], ["O", 0.6153, 0.0984, 0.335], ["O", 0.6228, 0.3855, 0.4598], ["O", 0.3904, 0.2534, 0.4653], ["Dy", 0.9405, 0.0978, 0.1611], ["Dy", 0.4689, 0.2259, 0.141], ["O", 0.034, 0.7424, 0.6834], ["Ga", 0.7281, 0.5525, 0.7828], ["O", 0.8537, 0.7773, 0.3516], ["O", 0.8626, 0.0734, 0.3649], ["O", 0.8949, 0.5104, 0.286], ["Ga", 0.9674, 0.3924, 0.1978], ["Dy", 0.9261, 0.3897, 0.8634], ["O", 0.0537, 0.9019, 0.4665], ["Dy", 0.2435, 0.8518, 0.4418], ["Dy", 0.3743, 0.5792, 0.8364], ["Ga", 0.7328, 0.6835, 0.2978], ["Ga", 0.7682, 0.0353, 0.6147], ["O", 0.7253, 0.4309, 0.908], ["Dy", 0.5403, 0.1152, 0.8133], ["O", 0.5326, 0.5074, 0.0159], ["O", 0.2529, 0.6631, 0.7176], ["Ga", 0.5317, 0.4393, 0.3298], ["Dy", 0.5546, 0.7203, 0.0902], ["Dy", 0.1969, 0.7421, 0.0761], ["Dy", 0.8974, 0.805, 0.5525], ["O", 0.2583, 0.928, 0.0564], ["O", 0.1823, 0.6591, 0.4241], ["O", 0.0115, 0.1018, 0.9877], ["O", 0.379, 0.7246, 0.9759], ["O", 0.3167, 0.4217, 0.7156], ["O", 0.2675, 0.5958, 0.1779], ["O", 0.7886, 0.433, 0.6856], ["O", 0.0194, 0.7407, 0.1478], ["O", 0.2573, 0.8859, 0.6474], ["O", 0.66, 0.6158, 0.4193], ["O", 0.7294, 0.9067, 0.5289], ["O", 0.5539, 0.5237, 0.7724], ["O", 0.7165, 0.177, 0.5676], ["O", 0.1125, 0.7263, 0.904], ["Ga", 0.3978, 0.5081, 0.1158], ["O", 0.7423, 0.6428, 0.144], ["O", 0.5067, 0.5788, 0.2317], ["Ga", 0.7408, 0.2786, 0.6911], ["Ga", 0.4195, 0.9005, 0.6573], ["O", 0.8177, 0.9501, 0.1428], ["O", 0.5399, 0.2502, 0.9635], ["Ga", 0.2007, 0.3572, 0.0441], ["O", 0.3888, 0.3787, 0.2331], ["O", 0.5795, 0.2914, 0.7346], ["O", 0.8834, 0.5843, 0.8555], ["O", 0.9137, 0.4228, 0.05], ["O", 0.7104, 0.0141, 0.7743], ["O", 0.7503, 0.6788, 0.6753], ["O", 0.9282, 0.0056, 0.6425], ["Dy", 0.1445, 0.047, 0.636], ["Dy", 0.2029, 0.0855, 0.9395], ["O", 0.1302, 0.3736, 0.1956], ["O", 0.878, 0.3414, 0.4792], ["Ga", 0.1896, 0.3364, 0.7635], ["O", 0.3792, 0.0906, 0.2539], ["Dy", 0.4882, 0.7034, 0.3893], ["O", 0.3047, 0.4683, 0.9853], ["Dy", 0.85, 0.787, 0.0578], ["Dy", 0.7307, 0.4541, 0.1014], ["Ga", 0.0115, 0.0478, 0.4096], ["Dy", 0.2306, 0.1936, 0.3528], ["O", 0.9528, 0.6182, 0.5089], ["O", 0.3834, 0.0291, 0.8778], ["O", 0.4962, 0.9141, 0.077], ["O", 0.4204, 0.5183, 0.4445], ["Dy", 0.7269, 0.946, 0.3211], ["O", 0.0942, 0.0802, 0.2731], ["O", 0.0761, 0.1742, 0.4989], ["Ga", 0.5689, 0.3917, 0.8851], ["Dy", 0.005, 0.66, 0.32], ["O", 0.6223, 0.3439, 0.2246]]}, "structure_after_r2scan": {"lattice_angstrom": [[11.385, 0.075, -0.303], [0.075, 11.405, -0.124], [-0.303, -0.124, 11.227]], "sites_fractional": [["Dy", 0.9158, 0.0286, 0.8317], ["O", 0.6775, 0.7011, 0.9222], ["O", 0.4873, 0.8379, 0.794], ["Dy", 0.2669, 0.4848, 0.3483], ["Ga", 0.403, 0.8853, 0.9401], ["O", 0.3368, 0.8217, 0.2699], ["O", 0.435, 0.843, 0.5092], ["Ga", 0.9657, 0.713, 0.8272], ["O", 0.219, 0.1777, 0.7476], ["O", 0.4784, 0.0512, 0.6451], ["O", 0.1194, 0.3148, 0.9076], ["O", 0.2713, 0.0441, 0.4659], ["O", 0.1322, 0.4237, 0.4582], ["O", 0.2984, 0.2165, 0.0696], ["Ga", 0.3766, 0.946, 0.1766], ["Dy", 0.4687, 0.3938, 0.5958], ["Ga", 0.1668, 0.809, 0.7667], ["O", 0.6099, 0.7959, 0.2663], ["Dy", 0.4658, 0.0973, 0.4587], ["Dy", 0.6791, 0.8149, 0.7739], ["O", 0.1071, 0.9655, 0.8024], ["Dy", 0.7852, 0.5201, 0.5358], ["Dy", 0.1228, 0.5805, 0.5994], ["Ga", 0.0255, 0.3323, 0.5284], ["O", 0.8497, 0.215, 0.7928], ["O", 0.8685, 0.2689, 0.218], ["O", 0.8674, 0.8403, 0.869], ["Dy", 0.7438, 0.2519, 0.3754], ["O", 0.0566, 0.3992, 0.6845], ["O", 0.6052, 0.1162, 0.3123], ["O", 0.6241, 0.3877, 0.4759], ["O", 0.3816, 0.2675, 0.4615], ["Dy", 0.9266, 0.096, 0.1507], ["Dy", 0.485, 0.2256, 0.1585], ["O", 0.0269, 0.7476, 0.683], ["Ga", 0.7214, 0.5625, 0.8114], ["O", 0.8567, 0.7819, 0.341], ["O", 0.8531, 0.0758, 0.3583], ["O", 0.9143, 0.5047, 0.2649], ["Ga", 0.9901, 0.376, 0.2029], ["Dy", 0.9309, 0.3846, 0.8583], ["O", 0.0542, 0.9088, 0.4644], ["Dy", 0.2435, 0.8535, 0.4389], ["Dy", 0.3734, 0.5719, 0.8429], ["Ga", 0.7334, 0.6879, 0.2963], ["Ga", 0.7557, 0.0337, 0.6093], ["O", 0.7276, 0.4331, 0.9265], ["Dy", 0.5409, 0.1107, 0.8231], ["O", 0.5097, 0.5088, 0.0037], ["O", 0.2482, 0.6681, 0.7276], ["Ga", 0.5495, 0.4608, 0.3363], ["Dy", 0.5599, 0.7062, 0.0746], ["Dy", 0.202, 0.7441, 0.0852], ["Dy", 0.8995, 0.8176, 0.5393], ["O", 0.2633, 0.9305, 0.0495], ["O", 0.1843, 0.6607, 0.4331], ["O", 0.0118, 0.0951, 0.9893], ["O", 0.3766, 0.7249, 0.9777], ["O", 0.3118, 0.4251, 0.7142], ["O", 0.2546, 0.5897, 0.1925], ["O", 0.7805, 0.4315, 0.7048], ["O", 0.025, 0.7481, 0.1532], ["O", 0.2536, 0.8865, 0.6473], ["O", 0.6607, 0.5993, 0.3998], ["O", 0.7195, 0.9082, 0.5102], ["O", 0.548, 0.5147, 0.7695], ["O", 0.7012, 0.1758, 0.5616], ["O", 0.1087, 0.7414, 0.9096], ["Ga", 0.3888, 0.5086, 0.1193], ["O", 0.7476, 0.6408, 0.1411], ["O", 0.5007, 0.5908, 0.2205], ["Ga", 0.7323, 0.2778, 0.6924], ["Ga", 0.4151, 0.9055, 0.6606], ["O", 0.8064, 0.9451, 0.1297], ["O", 0.5493, 0.2477, 0.9777], ["Ga", 0.2052, 0.3479, 0.049], ["O", 0.4028, 0.3854, 0.2349], ["O", 0.5755, 0.2842, 0.7428], ["O", 0.8922, 0.5829, 0.866], ["O", 0.9417, 0.4016, 0.048], ["O", 0.7079, 0.0101, 0.7696], ["O", 0.7455, 0.6694, 0.6729], ["O", 0.9184, 0.0056, 0.6331], ["Dy", 0.146, 0.0501, 0.6292], ["Dy", 0.2027, 0.095, 0.9363], ["O", 0.1492, 0.3483, 0.2099], ["O", 0.8735, 0.3521, 0.4874], ["Ga", 0.1943, 0.3336, 0.7638], ["O", 0.3786, 0.0859, 0.26], ["Dy", 0.4848, 0.7119, 0.3807], ["O", 0.2823, 0.4731, 0.9888], ["Dy", 0.8583, 0.777, 0.0575], ["Dy", 0.7662, 0.4448, 0.1193], ["Ga", 0.0047, 0.0512, 0.4031], ["Dy", 0.227, 0.1857, 0.3367], ["O", 0.9452, 0.623, 0.5042], ["O", 0.3806, 0.0309, 0.877], ["O", 0.5037, 0.9083, 0.0786], ["O", 0.4327, 0.5325, 0.4484], ["Dy", 0.713, 0.9553, 0.3022], ["O", 0.0829, 0.0733, 0.265], ["O", 0.074, 0.1799, 0.4901], ["Ga", 0.5724, 0.3884, 0.8957], ["Dy", 0.0113, 0.655, 0.3207], ["O", 0.6379, 0.3613, 0.2342]]}, "run_times": ["r²SCAN and HSE06 on the channel's crystal in our DFT code (8 atoms): 26 s on 16 vCPUs (Intel Xeon).", "melt, quench and vibrations of the glass with PET-MAD, 6 runs (105 atoms): 1,174 to 2,427 s each on 4 vCPUs (AMD EPYC, Intel Xeon).", "r²SCAN relaxation of the glass in our DFT code, 6 runs (105 atoms): 135 to 325 s each on 16 vCPUs (AMD EPYC, Intel Xeon).", "levels of the glass in our DFT code, once with HSE06 and twice with dielectric-dependent PBE0, 6 runs (105 atoms): 336 to 485 s each on 16 vCPUs (AMD EPYC, Intel Xeon).", "melt and quench of the insulator on the channel with PET-MAD, 10 runs (224 atoms): 1,111 to 2,996 s each on 16 vCPUs (AMD EPYC).", "r²SCAN relaxation of the stack in our DFT code, 10 runs (224 atoms): 106 to 343 s each on 16 vCPUs (AMD EPYC, Intel Xeon)."]}